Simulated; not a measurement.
{"formula": "ScCo4Zn8", "space_group": "I4/mmm", "property": "optical response and colour of a metal", "method": {"name": "r²SCAN", "program": "dft", "known_error": "In our tests on 21 metals, its reflectance near 633 nm missed the measured one by 4 percentage points in the median, but by 19 to 28 in copper, TiN and AuAl₂, and in an earlier test by 38 in VN."}, "notes": ["The spectrum is that of independent particles, without local fields or spin–orbit coupling. The free electrons' damping isn't calculated, but taken as 0.1 eV. The transitions between bands are smeared by 0.1 eV, and their lifetimes, which would smooth peaks and dips, are left out.", "A reflectance is a flat surface's at normal incidence, and the colour is that of its mirror reflection in daylight. They and ε are means over polarisations. The film is free-standing and has that mean ε, and the sunlight is AM1.5G. The sphere is far smaller than the wavelength, and a value for a range is a mean over photon energy.", "These are the figures of the magnetic order that is given, and can change much with that order. The plasma energy and colour can be far off if the moments are false.", "The lowest plasmon is taken as the first energy at which ε₁ rises through zero with an ε₂ under 2, or under 5 if that zero is sharp. The strongest peak of energy loss can lie far higher. Over 8 eV ε₁ often grazes zero, so the plasmon can be many eV wide, and another zero could have counted. Its energy hasn't been tested against measurement.", "The remaining notes are on the crystal's structure and ground state.", "r²SCAN puts the magnetic metals Cr, Fe and Co too low in energy beside many of their compounds, so one that has been made can seem unstable, most of all where that element is among its competing phases.", "r²SCAN can give a metal moments that are too large, or that the real one lacks, and can choose the wrong order."], "structure": {"cell": {"a": 8.533, "c": 4.857}, "sites": [["Sc", "2a", 0, 0, 0], ["Co", "8f", 0.25, 0.25, 0.25], ["Zn", "8i", 0.3352, 0, 0], ["Zn", "8j", 0.2789, 0.5, 0]], "relaxed_in": "r²SCAN", "starting_structure": "a calculated one from the Alexandria database"}, "values": {"unscreened_plasma_energy_of_free_electrons_eV": 4.05, "least_unscreened_plasma_energy_over_polarisations_eV": 3.11, "polarisation_of_plasmon_and_onset": "across c", "lowest_plasmon_eV": 13.6, "interband_onset_eV": null, "reflectance_percent": {"450 nm": 52, "550 nm": 51, "633 nm": 56, "650 nm": 56}, "permittivity_at_633_nm": {"ε1": -1.8, "ε2": 20}, "interband_ε2": {"0.5 eV": 74, "0.75 eV": 38, "1 eV": 25, "1.25 eV": 22, "1.5 eV": 22, "2 eV": 19, "3 eV": 15, "5 eV": 7.4}, "plasmonic_quality_−ε1/ε2_at_633_nm": 0.09, "colour_CIELAB": {"L*": 77, "a*": 4, "b*": 0, "C*": 4}, "sunlight_absorbed_by_an_opaque_piece_percent": 41, "daylight_through_a_10_nm_film_percent": 26, "width_of_hyperbolic_range_eV": 0.0, "absorption_of_a_small_sphere_in_water_um2_per_um3": {"400 to 700 nm": 15, "700 to 1350 nm": 5.7}, "mean_interband_ε2_from_800_to_2500_nm": 32}, "ground_state": {"method": "r²SCAN", "program": "dft", "energy_above_hull_meV_per_atom": 8, "magnetic_order": "ferromagnetic"}, "notes_on_the_results": {"notes": ["The free electrons' plasma energy is 4.05 eV (4.4 across c and 3.1 along c). The plasmon is given for light polarised across c, where the crystal conducts best. With the transitions between bands, the lowest plasmon lies at 13.60 eV, where that polarisation's ε₁ rises through zero and ε₂, with the free electrons' part, is 0.95.", "For light polarised across c, the ε₂ of the transitions between bands is already over 1 at 0.3 eV, the lowest energy that is looked at, so no onset is given. A clear window, in which it stays under 1 just above the plasmon, is looked for only where the plasmon lies under 5 eV.", "At 633 nm, by axis, ε is −4.2 + 19i across c and 2.9 + 22i along c. Depending on the polarisation, it reflects 58% across c and 53% along c, a contrast of 4 points by the unrounded values.", "The absorption of a small sphere of it in water has no strong, clear peak between 0.5 and 5 eV, but rises to 70 μm² per μm³ by 5 eV. The sphere's plasmon needs ε₁ near −3.5 and a small ε₂.", "From 0.72 eV to 2.76 eV, ε₁ is negative for one polarisation and positive for another. But to count as hyperbolic it has to be larger in size than ε₂ in both, and no such range is 0.05 eV wide. Within that stretch it comes nearest at 1.24 eV, where ε is −12 + 21i across c and 12 + 26i along c."]}, "run_times": {"this_property": ["r²SCAN single point with independent-particle optics (13 atoms, 640 k-points, 320-point k-mesh for the optics, 173 bands, k·p interpolation between the k-points, spin-polarised): 84 s on 16 vCPUs (AMD EPYC)."]}}